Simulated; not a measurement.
{"formula": "KSrFeCl5", "space_group": "C2/c", "property": "relaxed structure and formation energy", "method": {"name": "r²SCAN+U+rVV10 (U = 2.5 eV on Fe)", "program": "dft", "known_error": "On oxides and halides with a U in our tests, it missed measured formation enthalpies by 0.03 eV per atom and volumes by 2% on average. Its competing phases and elements may have used any of our builds. Put on one zero, their energies agreed within 0.13 meV per atom in nine of ten, but about one magnetic run in fifty ended in another state."}, "notes": ["A learned potential took the relaxation's first steps, and DFT finished it. No distortion of lower symmetry was looked for, except any that an order of spins or orbitals brings, so the crystal may be unstable against one.", "The hull is built from a list of measured and predicted phases of these elements, in the same method. Most of those were relaxed by a learned potential and then loosely by DFT, which in a few left the potential's cell as it was.", "The energies of the metals with a U, and of O₂, F₂ and Cl₂, each have a shift that is fitted to measured formation enthalpies.", "A label such as Cl1 counts that element's sites, in the structure's order.", "The formation energy is relative to bcc K, fcc Sr (ferromagnetic in r²SCAN+rVV10, unlike the real metal; the moments lower that metal by about 8 meV per Sr atom), Fe's fitted energy and Cl₂'s fitted energy.", "Our list of phases has no other structure of this formula, so none was compared.", "In our tests on five chlorides and bromides, the gap in r²SCAN with a U was up to 1.5 eV too narrow.", "r²SCAN+U+rVV10 can choose the wrong magnetic order, or give one to a crystal that really has none."], "caution": "Some of these results are doubtful; see the notes after them.", "values": {"formation_energy_eV_per_atom": -2.021, "energy_above_hull_meV_per_atom": 95, "band_gap_eV": 2.99, "gap_is_direct": true, "least_direct_gap_eV": 2.99, "density_g_per_cm3": 2.44, "volume_Å3_per_atom": 30.62, "magnetic_order": "ferromagnetic", "kind_of_order_is_decided_in_this_method": false, "net_moment_μB_per_formula_unit": 4.0, "dimensions_of_bonding": 3, "is_polar": false, "nearest_neighbours_Å": {"Fe–Cl": 2.32, "Sr–Cl": 2.77, "K–Cl": 3.01}, "neighbours": {"K": "9 Cl (5 at 3.01 to 3.20 and 4 at 3.94 Å)", "Sr": "6 Cl (2 at 2.77, 2 at 2.90 and 2 at 2.93 Å) [SrCl₆ octahedron, angles 82 to 98°]", "Fe": "4 Cl (2 at 2.32 and 2 at 2.34 Å) [FeCl₄ tetrahedron, angles 103 to 117°]", "Cl1": "2 Sr at 2.77 Å and 1 K at 3.01 Å", "Cl2": "1 Fe at 2.32 Å, 1 Sr at 2.90 Å and 2 K at 3.13 and 3.94 Å", "Cl3": "1 Fe at 2.34 Å, 1 Sr at 2.93 Å and 2 K at 3.20 and 3.94 Å"}, "shortest_distances_of_other_pairs_Å": {"K–Fe": 3.96}, "lowest_mixture_of_other_formulas": [{"formula": "KFeCl3", "space_group": "Pnma", "share_of_atoms": 0.625, "formation_energy_eV_per_atom": -1.671, "structure_is_from": "the Materials Project"}, {"formula": "SrCl2", "space_group": "Pnma", "share_of_atoms": 0.375, "formation_energy_eV_per_atom": -2.857, "structure_is_by_analogy": true}], "energy_above_that_mixture_meV_per_atom": 95}, "structure": {"cell": {"a": 8.831, "b": 12.131, "c": 9.839, "beta": 111.62}, "sites": [["K", "4e", 0, 0.3543, 0.25], ["Sr", "4a", 0, 0, 0], ["Fe", "4e", 0, 0.6808, 0.25], ["Cl", "4e", 0, 0.1058, 0.25], ["Cl", "8f", 0.1312, 0.2095, 0.6345], ["Cl", "8f", 0.1626, 0.4327, 0.9399]], "relaxed_in": "r²SCAN+U+rVV10 (U = 2.5 eV on Fe)", "before_relaxation": {"source": "a calculated one from the Alexandria database", "space_group": "C2/c", "cell": {"a": 9.171, "b": 12.232, "c": 10.198, "beta": 112.77}, "sites": [["K", "4e", 0, 0.3485, 0.25], ["Sr", "4a", 0, 0, 0], ["Fe", "4e", 0, 0.6814, 0.25], ["Cl", "4e", 0, 0.0986, 0.25], ["Cl", "8f", 0.1251, 0.2098, 0.6402], ["Cl", "8f", 0.1657, 0.4338, 0.9243]]}}, "notes_on_the_results": {"notes": ["Another state ties with parallel spins, which are shown by convention.", "The lowest orders that were compared lie within 1 meV per magnetic atom of each other, so in this method the crystal would order only below about 10 K, if at all, unless other pairs of spins couple more strongly.", "Through its 6 Cl, Sr shares corners with 2 Sr (Sr–Cl–Sr 125°) and 4 Fe. Through its 4 Cl, Fe shares corners with 4 Sr. That count leaves out K.", "The SrCl₂ in the mixture lies 9 meV per atom below a measured form, which is in space group Fm-3m (COD 1541509).", "The magnetic order is undecided, since the lowest states are too close to rank with confidence.", "The gap depends on the order: in r²SCAN+U+rVV10 and on the same k-points, another state, with opposed spins and no net moment, has a gap that is 0.05 eV wider.", "Occupations of the d shells' natural orbitals, out of 1 for each spin, with U = 2.5 eV on Fe: Fe, majority 1.00 × 5 and minority 0.99, 0.10, 0.08, 0.06, 0.05.", "The electrons with a U may settle in several states, and this is the lowest that a search found in this cell.", "The band gap is direct, at Γ. Both edges of the gap belong to the minority spin. The valence bands are as high at a point near k = (0.27, 1, −0.27), to within 0.01 eV. Here k is in the reciprocal axes of the conventional cell."]}, "run_times": {"relaxation_and_ground_state": ["The learned potential PET-OMat, first guess at the structure, which DFT may not use (16 atoms): 10 s on 4 vCPUs (AMD EPYC).", "r²SCAN+U+rVV10 single point, 17 runs (spin-polarised): from 5 s (16 atoms, 3×3×3 k-mesh, light settings) to 48 s (32 atoms, 48 k-points) on 16 vCPUs, summing to 4.4 min.", "r²SCAN+U+rVV10 single point, 3 runs (16 atoms, light settings): from 13 s (3×3×3 k-mesh) to 21 s (12 k-points, spin-polarised) on 4 vCPUs (Intel Xeon), summing to 50 s.", "r²SCAN+U+rVV10 search for the lowest filling of the orbitals, 2 runs (16 atoms, 9 k-points, spin-polarised, light settings): 33 s to 2.4 min each on 4 vCPUs (Intel Xeon).", "r²SCAN+U+rVV10 relaxation (16 atoms, 3×3×3 k-mesh, spin-polarised, 5 steps): 11 s on 16 vCPUs (AMD EPYC).", "r²SCAN+U+rVV10 single point with band energies, 2 runs (16 atoms, 96 k-points, spin-polarised): 19 s (bands at 15 k-points) and 67 s (bands at 55 k-points) on 16 vCPUs (Intel Xeon).", "Together these used 1.9 vCPU-hours."]}}